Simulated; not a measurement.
{"formula": "NpRh3", "space_group": "Pm-3m", "property": "optical response and colour of a metal", "method": {"name": "r²SCAN", "program": "dft", "known_error": "In our tests on 21 metals, its reflectance near 633 nm missed the measured one by 4 percentage points in the median, but by 19 to 28 in copper, TiN and AuAl₂, and in an earlier test by 38 in VN."}, "notes": ["The spectrum is that of independent particles, without local fields or spin–orbit coupling. The free electrons' damping isn't calculated, but taken as 0.1 eV. The transitions between bands are smeared by 0.1 eV, and their lifetimes, which would smooth peaks and dips, are left out.", "A reflectance is a flat surface's at normal incidence, and the colour is that of its mirror reflection in daylight. They and ε are means over polarisations. The film is free-standing and has that mean ε, and the sunlight is AM1.5G. The sphere is far smaller than the wavelength, and a value for a range is a mean over photon energy. The dip is the lowest clear local minimum from 390 to 750 nm, and its place is only rough.", "The lowest plasmon is taken as the first energy at which ε₁ rises through zero with an ε₂ under 2, or under 5 if that zero is sharp. The strongest peak of energy loss can lie far higher. Over 8 eV ε₁ often grazes zero, so the plasmon can be many eV wide, and another zero could have counted. Its energy hasn't been tested against measurement.", "The remaining notes are on the crystal's structure and ground state.", "A partly filled 5f shell has several states in r²SCAN, and a calculation can end in one that is up to 0.1 eV per atom above the lowest, with another gap and another ranking of the magnetic orders. In our tests, r²SCAN's volumes for metals with moments on uranium, plutonium or americium ran from 6% too small to 15% too large.", "The ground state's moments on neptunium are the spins alone, without the orbital moments that spin–orbit coupling brings. The real moments on neptunium, and their order, may be quite different, and in many such metals they vanish.", "DFT can miss strong correlation in the 5f bands of neptunium, so the real states at the Fermi level may be quite different.", "r²SCAN can give a metal moments that are too large, or that the real one lacks, and can choose the wrong order."], "caution": "Some of these results are doubtful; see the notes after them.", "structure": {"cell": {"a": 4.02}, "sites": [["Np", "1a", 0, 0, 0], ["Rh", "3c", 0, 0.5, 0.5]], "relaxed_in": "r²SCAN", "starting_structure": "a measured one from the Crystallography Open Database"}, "values": {"unscreened_plasma_energy_of_free_electrons_eV": 4.99, "lowest_plasmon_eV": 11.26, "interband_onset_eV": null, "reflectance_percent": {"450 nm": 42, "550 nm": 57, "633 nm": 65, "650 nm": 65}, "permittivity_at_633_nm": {"ε1": -8.9, "ε2": 26}, "dip_in_reflectance": {"wavelength_nm": 450, "reflectance_percent": 42}, "interband_ε2": {"0.5 eV": 59, "0.75 eV": 50, "1 eV": 50, "1.25 eV": 30, "1.5 eV": 32, "2 eV": 24, "3 eV": 16, "5 eV": 14}, "plasmonic_quality_−ε1/ε2_at_633_nm": 0.34, "colour_CIELAB": {"L*": 80, "a*": 2, "b*": 13, "C*": 13}, "sunlight_absorbed_by_an_opaque_piece_percent": 38, "daylight_through_a_10_nm_film_percent": 23, "width_of_hyperbolic_range_eV": null, "absorption_of_a_small_sphere_in_water_um2_per_um3": {"400 to 700 nm": 14, "700 to 1350 nm": 3.9}, "mean_interband_ε2_from_800_to_2500_nm": 43}, "ground_state": {"method": "r²SCAN", "program": "dft", "energy_above_hull_meV_per_atom": 0, "magnetic_order": "antiferromagnetic"}, "notes_on_the_results": {"notes": ["The free electrons' plasma energy is 4.99 eV (5.1 along c, 5.1 along b and 4.8 along a). The mean ε₁ first rises through zero at 1.39 eV, but with an ε₂ of 29 that is too damped to count as a plasmon. The lowest zero that is sharp, or has little loss, is the plasmon at 11.26 eV.", "Up to 8 eV, the mean ε₂ of the transitions between bands has local peaks of 24 at 3.8 eV and 18 at 5.4 eV. It is already over 1 at 0.3 eV, the lowest energy that is looked at, so no onset is given. A clear window, in which it stays under 1 just above the plasmon, is looked for only where the plasmon lies under 5 eV.", "Between 0.5 and 5 eV, a small sphere of it in water absorbs with its most prominent peak at 4.80 eV, where its cross-section for each volume is 40 μm² per μm³ and ε is −1.2 + 12i for the polarisation that absorbs most. The sphere's plasmon needs ε₁ near −3.5 and a small ε₂.", "From 4.93 eV to 5.06 eV, ε₁ is negative for one polarisation and positive for another, and that is the widest of several such stretches. But to count as hyperbolic it has to be larger in size than ε₂ in both, and no such range is 0.05 eV wide. Within that stretch it comes nearest at 5.00 eV, where ε is −0.62 + 15i along a and 0.21 + 14i along b.", "These are the figures of the magnetic order that is given, and can change much with that order. The plasma energy and colour can be far off if the moments are false. Correlation, which makes the electrons of a narrow f band heavier, is left out, so the real plasma energies are probably lower. Its magnetic order, with its orbitals, has less symmetry than the structure, and so adds to any difference between polarisations. Domains, or warmth, would average that part out. r²SCAN misplaces the f levels of Np, so the transitions from or to them are unreliable.", "The order of its spins splits polarisations that the structure makes alike, so its contrast between polarisations and any hyperbolic range may owe something to that order, and aren't given as values.", "The remaining notes are on the crystal's structure and ground state.", "In its magnetic order, a distortion strains the crystal by up to 0.3%, which is averaged out in the structure that is given."]}, "run_times": {"this_property": ["r²SCAN single point with independent-particle optics (8 atoms, 648 k-points, 94 empty bands, spin-polarised): 43 min on 4 vCPUs (AMD EPYC)."]}}